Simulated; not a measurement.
{"formula": "Pd3Al7", "space_group": "Im-3m", "property": "plasma frequency and Fermi velocity", "method": {"name": "r²SCAN", "program": "The DFT code and BoltzTraP2 26.3.1", "known_error": "In our tests on 28 metals, its plasma frequencies missed the measured ones by 13% in the median and were mostly too high, most of all in the magnets Fe and FeSn, at 1.7 and 2.6 times the measured."}, "notes": ["BoltzTraP2 interpolated the bands from 165 irreducible k-points. The sums over the Fermi surface are at 300 K, without spin–orbit coupling. The plasma frequency is Drude's, unscreened. All electrons are taken to have one mean free path λ, which isn't calculated. Correlations that make electrons heavier are left out."], "structure": {"cell": {"a": 8.722}, "sites": [["Pd", "12e", 0.3434, 0, 0], ["Al", "12d", 0.25, 0, 0.5], ["Al", "16f", 0.1616, 0.1616, 0.1616]], "relaxed_in": "r²SCAN", "starting_structure": "a calculated one from the Open Quantum Materials Database"}, "values": {"plasma_frequency_eV": 4.55, "rms_fermi_velocity_1e5_m_per_s": 7.1, "resistivity_times_mean_free_path_1e-16_ohm_m2": 18.3}, "ground_state": {"method": "r²SCAN", "program": "dft", "energy_above_hull_meV_per_atom": 51, "magnetic_order": "none"}, "notes_on_the_results": {"notes": ["On their own k-mesh, these sums have 0.26 states per eV and atom at the Fermi level."]}, "run_times": {"this_property": ["r²SCAN single point with band energies (20 atoms, 6×6×6 k-mesh, bands at 16 k-points): 15 s on 4 vCPUs (AMD EPYC).", "r²SCAN single point with band energies, 6 runs (20 atoms, 6×6×6 k-mesh): from 8 s (bands at 35 k-points) to 27 s (bands at 320 k-points) on 16 vCPUs (AMD EPYC), summing to 1.8 min.", "BoltzTraP2, band interpolation and Boltzmann transport, 4 runs (20 atoms, 8 bands): from 8 s (16 irreducible k-points) to 10 s (72 irreducible k-points) on 4 vCPUs (AMD EPYC), summing to 36 s.", "Together these used 32 vCPU-minutes."]}}